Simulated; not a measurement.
{"formula": "KSn2VBr8", "space_group": "P-1", "property": "relaxed structure and formation energy", "method": {"name": "r²SCAN+U+rVV10 (U = 1 eV on V)", "program": "dft", "known_error": "On oxides and halides with a U in our tests, it missed measured formation enthalpies by 0.03 eV per atom and volumes by 2% on average. Its competing phases and elements may have used any of our builds. Put on one zero, their energies agreed within 0.13 meV per atom in nine of ten, but about one magnetic run in fifty ended in another state."}, "notes": ["A learned potential took the relaxation's first steps, and DFT finished it. No distortion of lower symmetry was looked for, except any that an order of spins or orbitals brings, so the crystal may be unstable against one.", "The values with spin–orbit coupling rest on a further run, with no atom moved and the spins started along c. All the others leave it out.", "The hull is built from a list of measured and predicted phases of these elements, in the same method. Most of those were relaxed by a learned potential and then loosely by DFT, which in a few left the potential's cell as it was.", "The energies of the metals with a U, and of O₂, F₂ and Cl₂, each have a shift that is fitted to measured formation enthalpies.", "A label such as Br1 counts that element's sites, in the structure's order.", "Our list of phases has no other structure of this formula, so none was compared.", "Its gap is called direct or indirect in the zone of the magnetic cell, which is twice as large as the crystal's primitive cell and folds its bands.", "In our tests on five chlorides and bromides, the gap in r²SCAN with a U was up to 1.5 eV too narrow.", "r²SCAN+U+rVV10 can choose the wrong magnetic order, or give one to a crystal that really has none."], "caution": "Some of these results are doubtful; see the notes after them.", "structure": {"cell": {"a": 6.895, "b": 6.857, "c": 8.537, "alpha": 89.02, "beta": 71.88, "gamma": 97.88}, "sites": [["K", "1a", 0, 0, 0], ["Sn", "2i", 0.3506, 0.4467, 0.2681], ["V", "1b", 0, 0, 0.5], ["Br", "2i", 0.1012, 0.7008, 0.6113], ["Br", "2i", 0.2268, 0.2119, 0.6317], ["Br", "2i", 0.2527, 0.5495, -0.0083], ["Br", "2i", 0.3191, 0.0395, 0.227]], "relaxed_in": "r²SCAN+U+rVV10 (U = 1 eV on V)", "before_relaxation": {"source": "a calculated one from the Alexandria database", "space_group": "P-1", "cell": {"a": 6.589, "b": 7.716, "c": 8.889, "alpha": 78.14, "beta": 74.31, "gamma": 87.43}, "sites": [["K", "1a", 0, 0, 0], ["Sn", "2i", 0.4563, 0.3864, 0.264], ["V", "1b", 0, 0, 0.5], ["Br", "2i", 0.1834, 0.7114, 0.5924], ["Br", "2i", 0.1989, 0.1765, 0.621], ["Br", "2i", 0.2451, 0.6159, 0.0237], ["Br", "2i", 0.3064, 0.0667, 0.2351]]}}, "values": {"formation_energy_eV_per_atom": -1.072, "energy_above_hull_meV_per_atom": 54, "band_gap_eV": 1.29, "gap_is_direct": true, "least_direct_gap_eV": 1.29, "density_g_per_cm3": 4.23, "volume_Å3_per_atom": 31.6, "magnetic_order": "antiferromagnetic", "kind_of_order_is_decided_in_this_method": false, "net_moment_μB_per_formula_unit": 0.0, "formation_energy_with_spin_orbit_eV_per_atom": -1.064, "band_gap_with_spin_orbit_eV": 1.28, "dimensions_of_bonding": 3, "is_polar": false, "nearest_neighbours_Å": {"V–Br": 2.52, "Sn–Br": 2.75, "K–Br": 3.26}, "neighbours": {"K": "10 Br at 3.26 to 3.92 Å [2 more Br at 4.54 Å]", "Sn": "5 Br at 2.75 to 3.28 Å [1 more Br at 3.53 Å]", "V": "6 Br (4 at 2.52 and 2 at 2.64 Å) [VBr₆ octahedron, angles 86 to 94°]", "Br1": "1 V at 2.52 Å, 1 Sn at 2.98 Å (V–Br–Sn 85°) and 1 K at 3.86 Å", "Br2": "1 V at 2.52 Å, 1 K at 3.26 Å and 1 Sn at 3.28 Å", "Br3": "2 Sn at 2.75 and 2.93 Å (101° apart) and 2 K at 3.74 and 3.92 Å", "Br4": "1 V at 2.64 Å, 1 Sn at 2.81 Å (V–Br–Sn 86°) and 1 K at 3.34 Å"}, "shortest_distances_of_other_pairs_Å": {"Sn–V": 3.73}, "lowest_mixture_of_other_formulas": [{"formula": "SnBr2", "space_group": "Pnma", "share_of_atoms": 0.375, "formation_energy_eV_per_atom": -0.832, "structure_is_from": "the Materials Project"}, {"formula": "K2SnBr6", "space_group": "P2_1/c", "share_of_atoms": 0.375, "formation_energy_eV_per_atom": -1.362, "structure_is_from": "the Materials Project"}, {"formula": "VBr2", "space_group": "P-3m1", "share_of_atoms": 0.25, "formation_energy_eV_per_atom": -1.209, "structure_is_from": "the Materials Project"}], "energy_above_that_mixture_meV_per_atom": 54}, "notes_on_the_results": {"notes": ["The lowest orders that were compared lie within 1 meV per magnetic atom of each other, so in this method the crystal would order only below about 10 K, if at all, unless other pairs of spins couple more strongly.", "The crystal's relaxation moved far from the starting structure.", "Through its 5 Br, Sn shares a face with 1 V, and an edge with 1 Sn. Through its 6 Br, V shares faces with 2 Sn. That count leaves out K.", "The formation energy is relative to bcc K, grey Sn, V's fitted energy and solid Br₂.", "The magnetic order is undecided, since the lowest states are too close to rank with confidence.", "The gap depends on the order: in r²SCAN+U+rVV10 and on the same k-points, another state, with a net moment of 2.0 μB per formula unit, has a gap that is 0.18 eV narrower.", "Occupations of the d shells' natural orbitals, out of 1 for each spin, with U = 1 eV on V: V, majority 0.99 × 2, 0.39, 0.25, 0.16 and minority 0.26, 0.21, 0.10, 0.06, 0.05.", "The electrons with a U may settle in several states, and this is the lowest that a search found in this cell."]}, "run_times": {"relaxation_and_ground_state": ["The learned potential PET-OMat, first guess at the structure, which DFT may not use (12 atoms): 11 s on 4 vCPUs (Intel Xeon).", "r²SCAN+U+rVV10 single point, 22 runs (spin-polarised): from 7 s (24 atoms, 12 k-points, light settings) to 24 s (12 atoms, 60 k-points, light settings) on 16 vCPUs, summing to 5.2 min.", "r²SCAN+U+rVV10 single point, 3 runs (12 atoms, 18 k-points, light settings): from 17 s to 24 s (spin-polarised) on 4 vCPUs (Intel Xeon), summing to 64 s.", "r²SCAN+U+rVV10 search for the lowest filling of the orbitals (12 atoms, 8 k-points, spin-polarised, light settings): 3.9 min on 4 vCPUs (Intel Xeon).", "r²SCAN+U+rVV10 search for the lowest filling of the orbitals (24 atoms, 8 k-points, spin-polarised, light settings): 17 s on 16 vCPUs (AMD EPYC).", "r²SCAN+U+rVV10 relaxation, 5 runs (spin-polarised): from 16 s (12 atoms, 32 k-points, 2 steps) to 68 s (12 atoms, 32 k-points, 13 steps) on 16 vCPUs (Intel Xeon), summing to 3.4 min.", "r²SCAN+U+rVV10 single point with band energies, 3 runs (24 atoms, spin-polarised): from 18 s (12 k-points, bands at 14 k-points) to 88 s (60 k-points, bands at 84 k-points) on 16 vCPUs, summing to 2.8 min.", "r²SCAN+U+rVV10+SOC single point with band energies (24 atoms, 12 k-points, bands at 14 k-points): 62 s on 16 vCPUs (Intel Xeon).", "Together these used 3.7 vCPU-hours."]}}